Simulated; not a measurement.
{"material": "amorphous SiO₂/largely crystalline HfO₂ with an oxide layer of 75% Te and 25% Ga", "family": "dipole layers between amorphous silica and largely crystalline hafnia", "design": {"dopant": "Ga", "codopant": "Te", "share": 75}, "added_cations_1e14_per_cm2": {"Ga": 1.81, "Te": 5.44}, "method": "Learned potentials made this structure. NEP89 quenched the two films, and PET-MAD relaxed them, and then, with every mass set to 25 u, melted the middle of the stack at 5000 K, held it at 3200 K for 4.5 ps, cooled it to 1400 K in 9 ps and then to 100 K, and relaxed it. r²SCAN at 500 eV (PAW, Γ point, dipole correction) then relaxed it for up to 12 steps, towards 0.12 eV/Å. Atoms tagged 0 stayed where the potentials put them, and those tagged 2 moved as one body. The undoped stacks' and crystalline oxides' values were calculated beforehand in the DFT code, with the same PAW files. A threshold shift is the vacuum step of a blank, which is the same stack with a layer of HfO₂, less this stack's.", "check_against_measurements": "This method missed its check: for six elements, differences between mean shifts were 0.32 V off, where 0.25 was allowed and predicting no change gives 0.44. That supports a large change's direction, and not its size. The other quantities are unchecked. No measured shift was compared for Ga. No measured shift was compared for Te.", "limits": "There is no silicon channel, gate metal or fixed charge, and the layer was put at the interface by hand. The potentials have no explicit long-range electrostatics. PET-MAD's energies favour large dipoles more than r²SCAN's do, so it probably exaggerates differences between layers. The slab's free faces can set its gap. The melt's height is fixed by an assumed volume for each oxide, which the added thickness mostly repeats.", "note": "This is one small glass. Its step scatters from glass to glass by 0.6 to 1.2 V, depending on the layer, so only the mean of many is a prediction. A state's shares are as the DFT code divides it among the atoms, and another division would give other shares.", "zero_of_the_shifts": "The blank only adds HfO₂ to HfO₂, which should shift nothing, yet its vacuum step lies 0.26 ± 0.05 V from that of the stack with no layer, for an unknown cause. So the zero of these shifts is unsure by about that much, and those from the blank were mostly more negative than the measured ones.", "threshold_shift_of_all_cells_V": {"mean": -0.64, "standard_error": 0.068, "cells": 127, "mean_from_the_stack_with_no_layer": -0.374}, "r2SCAN": {"vacuum_step_hafnia_less_silica_eV": -0.396, "slab_gap_eV": 2.696, "highest_filled_state_shares": {"O": 0.72, "Si": 0.0, "Hf": 0.06, "Te": 0.22, "Ga": 0.0}, "lowest_empty_state_shares": {"O": 0.47, "Si": 0.04, "Hf": 0.01, "Te": 0.46, "Ga": 0.01}, "threshold_shift_V": -1.99, "largest_force_left_eV_per_angstrom": 0.095, "dopants": {"Ga": {"effective_coordination_number": 3.83, "oxygen_bond_angstrom": 1.842, "share_of_its_oxygens_on_Si": 0.5, "share_of_its_oxygens_on_Hf": 0.25}, "Te": {"effective_coordination_number": 3.22, "oxygen_bond_angstrom": 1.91, "share_of_its_oxygens_on_Si": 0.2, "share_of_its_oxygens_on_Hf": 0.65}}, "Si_O_Si_bridges": 42, "oxygens_on_one_Si": 12, "O_O_bonds": 0}, "structure_from_the_learned_potentials": {"cell_angstrom": [10.5, 10.5, 30.0], "elements": "O Si Si Si O O O Si O O O Si Si O Si O Si Si Si O Si O O Si O O O Si Si O O O O O Si O O Si O O Si O O O O Si O O Si O O O O Si O Si O O O Si Si O O Si O O O O O O O O Hf O O Hf O O O O Hf O O Hf Hf O Hf O O O Hf O Hf O O O O O Hf O Hf O O O Hf O O Hf O O Hf Hf O O Hf O O O O Hf Hf O O O O Hf O Hf O O Hf O O O Hf O O O Hf O Hf O O Hf Te O Te O O Te Te O Ga O O Ga O Te O O O O O O O O Te", "tags": "11100011111001000110111001011001110001011000001100101011000001110010000121212211121221122211111221212111221211112122221122111122221211222222112111111111111111111111111", "positions_angstrom": [[3.436, 3.548, 12.413], [3.777, 4.72, 11.333], [6.368, 7.449, 9.271], [1.159, 3.825, 6.109], [6.919, 7.622, 6.125], [6.469, 1.469, 6.346], [9.942, 4.231, 10.079], [8.892, 3.628, 11.196], [9.82, 8.906, 12.127], [7.812, 10.499, 11.254], [2.555, 8.042, 12.586], [8.874, 3.632, 6.435], [10.361, 4.846, 8.61], [4.867, 4.104, 14.442], [3.841, 4.795, 5.913], [1.033, 4.197, 7.696], [7.846, 0.888, 7.024], [7.305, 1.032, 10.108], [4.716, 9.972, 10.029], [4.77, 3.497, 5.514], [6.736, 5.888, 11.818], [10.171, 0.634, 10.641], [2.219, 0.142, 13.204], [8.081, 8.376, 7.009], [1.217, 0.791, 8.346], [7.811, 4.692, 11.891], [1.856, 8.238, 7.527], [8.736, 0.036, 17.454], [0.664, 10.36, 9.609], [8.982, 2.022, 6.728], [10.392, 9.069, 8.979], [5.176, 5.386, 11.802], [5.465, 8.538, 10.019], [7.562, 6.651, 19.133], [2.26, 1.358, 7.243], [3.602, 4.779, 7.512], [3.718, 9.927, 8.737], [9.323, 10.453, 11.899], [2.317, 4.683, 5.321], [7.83, 2.526, 10.537], [3.244, 4.009, 13.997], [7.567, 8.204, 8.568], [1.594, 2.268, 6.095], [10.159, 4.002, 5.483], [4.715, 6.122, 5.592], [6.066, 3.047, 6.397], [2.567, 5.779, 11.334], [5.68, 0.793, 10.039], [0.318, 7.854, 8.002], [0.245, 6.421, 8.776], [1.743, 9.724, 10.641], [8.157, 9.908, 6.468], [2.55, 2.782, 14.741], [4.162, 3.597, 8.455], [9.702, 3.141, 12.474], [2.004, 6.512, 12.697], [7.372, 3.883, 5.873], [3.384, 2.216, 8.056], [7.768, 0.681, 8.609], [3.17, 9.232, 7.36], [5.41, 7.195, 6.601], [4.009, 3.956, 9.973], [7.021, 6.514, 10.38], [2.555, 9.606, 12.037], [5.585, 6.609, 8.116], [2.811, 0.039, 6.467], [4.05, 9.979, 11.5], [9.612, 7.793, 6.882], [8.996, 4.578, 7.757], [4.389, 8.449, 6.669], [5.712, 3.369, 7.969], [9.817, 3.382, 18.632], [4.247, 0.008, 24.25], [1.838, 3.436, 19.099], [5.72, 0.009, 22.866], [3.31, 10.406, 20.519], [2.955, 8.765, 24.623], [8.24, 7.007, 22.671], [6.852, 6.84, 13.13], [7.309, 8.775, 21.049], [6.369, 0.658, 15.579], [8.243, 3.508, 22.672], [1.847, 1.78, 21.072], [4.248, 3.508, 24.253], [6.832, 5.261, 23.157], [4.373, 5.435, 20.672], [0.611, 5.184, 19.325], [5.715, 7.009, 22.863], [0.148, 1.758, 24.674], [0.148, 8.76, 24.676], [5.77, 1.828, 18.992], [9.534, 5.174, 20.619], [8.424, 3.444, 20.538], [7.022, 1.78, 20.928], [1.798, 5.26, 21.03], [2.994, 0.009, 22.665], [5.395, 8.757, 24.678], [1.842, 8.679, 21.01], [9.499, 3.508, 24.254], [2.1, 8.474, 17.332], [1.581, 5.263, 23.151], [9.611, 1.726, 20.626], [3.963, 0.084, 15.745], [0.214, 5.26, 17.139], [1.585, 1.76, 23.15], [0.464, 7.012, 22.861], [4.344, 8.669, 20.514], [6.835, 1.758, 23.158], [7.216, 3.623, 18.916], [5.834, 1.88, 17.007], [4.495, 9.363, 17.217], [0.404, 9.035, 18.562], [5.719, 3.509, 22.866], [6.926, 4.962, 21.036], [1.584, 8.761, 23.149], [0.468, 0.01, 22.86], [0.146, 5.26, 24.676], [5.393, 5.26, 24.679], [10.468, 7.13, 19.239], [3.301, 3.511, 20.551], [9.497, 7.009, 24.253], [8.246, 0.002, 22.673], [4.707, 3.571, 19.048], [2.381, 6.213, 18.78], [5.025, 1.397, 13.874], [8.218, 0.024, 20.609], [2.992, 3.511, 22.669], [9.502, 0.006, 24.252], [8.206, 5.261, 24.627], [8.208, 1.761, 24.628], [0.705, 1.761, 19.395], [2.952, 5.265, 24.622], [4.555, 0.127, 18.759], [4.328, 1.721, 20.644], [6.833, 8.759, 23.156], [2.988, 7.018, 22.667], [0.467, 3.511, 22.861], [2.956, 1.762, 24.622], [4.244, 7.011, 24.251], [5.396, 1.758, 24.679], [3.171, 7.136, 20.614], [6.603, 9.551, 14.088], [8.206, 8.758, 24.629], [8.753, 7.268, 20.494], [9.275, 4.102, 16.871], [9.233, 8.988, 17.441], [2.856, 6.755, 17.012], [4.659, 7.781, 15.266], [9.4, 0.601, 13.355], [5.875, 2.95, 13.244], [5.408, 8.222, 13.625], [9.693, 9.254, 20.207], [9.233, 2.265, 14.012], [1.81, 0.042, 19.126], [10.032, 3.044, 15.504], [3.161, 1.054, 14.448], [6.314, 9.595, 16.792], [6.005, 5.27, 19.34], [8.335, 0.724, 16.063], [10.193, 0.621, 18.004], [7.332, 2.498, 14.378], [0.388, 6.48, 12.788], [0.687, 8.452, 14.796], [4.436, 7.366, 17.826], [2.61, 5.526, 13.915], [7.671, 0.468, 18.678], [9.844, 7.838, 13.778]]}, "structure_after_r2SCAN": {"cell_angstrom": [10.5, 10.5, 30.0], "elements": "O Si Si Si O O O Si O O O Si Si O Si O Si Si Si O Si O O Si O O O Si Si O O O O O Si O O Si O O Si O O O O Si O O Si O O O O Si O Si O O O Si Si O O Si O O O O O O O O Hf O O Hf O O O O Hf O O Hf Hf O Hf O O O Hf O Hf O O O O O Hf O Hf O O O Hf O O Hf O O Hf Hf O O Hf O O O O Hf Hf O O O O Hf O Hf O O Hf O O O Hf O O O Hf O Hf O O Hf Te O Te O O Te Te O Ga O O Ga O Te O O O O O O O O Te", "tags": "11100011111001000110111001011001110001011000001100101011000001110010000121212211121221122211111221212111221211112122221122111122221211222222112111111111111111111111111", "positions_angstrom": [[3.473, 3.549, 12.419], [3.796, 4.718, 11.337], [6.37, 7.448, 9.268], [1.159, 3.825, 6.109], [6.919, 7.622, 6.125], [6.469, 1.469, 6.346], [9.969, 4.201, 10.065], [8.915, 3.585, 11.168], [9.69, 8.792, 11.999], [7.736, 10.478, 11.202], [2.565, 8.089, 12.604], [8.874, 3.632, 6.435], [10.361, 4.846, 8.61], [4.975, 4.095, 14.418], [3.841, 4.795, 5.913], [1.033, 4.197, 7.696], [7.846, 0.888, 7.024], [7.265, 1.046, 10.083], [4.715, 9.979, 10.022], [4.77, 3.497, 5.514], [6.783, 5.839, 11.775], [10.105, 0.606, 10.594], [2.26, 0.248, 13.171], [8.081, 8.376, 7.009], [1.217, 0.791, 8.346], [7.873, 4.671, 11.866], [1.856, 8.238, 7.527], [8.902, -0.423, 17.309], [0.656, 10.364, 9.605], [8.982, 2.022, 6.728], [10.392, 9.069, 8.979], [5.228, 5.34, 11.761], [5.477, 8.547, 10.012], [7.868, 6.001, 19.033], [2.26, 1.358, 7.243], [3.602, 4.779, 7.512], [3.718, 9.927, 8.737], [9.252, 10.359, 11.807], [2.317, 4.683, 5.321], [7.812, 2.526, 10.512], [3.338, 4.009, 14.002], [7.567, 8.204, 8.568], [1.594, 2.268, 6.095], [10.159, 4.002, 5.483], [4.715, 6.122, 5.592], [6.066, 3.047, 6.397], [2.618, 5.817, 11.361], [5.643, 0.824, 9.996], [0.318, 7.854, 8.002], [0.245, 6.421, 8.776], [1.721, 9.76, 10.665], [8.157, 9.908, 6.468], [2.689, 2.791, 14.792], [4.162, 3.597, 8.455], [9.728, 3.048, 12.422], [2.055, 6.544, 12.73], [7.372, 3.883, 5.873], [3.384, 2.216, 8.056], [7.768, 0.681, 8.609], [3.17, 9.232, 7.36], [5.41, 7.195, 6.601], [3.97, 3.955, 9.967], [7.04, 6.496, 10.348], [2.555, 9.656, 12.052], [5.585, 6.609, 8.116], [2.811, 0.039, 6.467], [4.052, 9.984, 11.486], [9.612, 7.793, 6.882], [8.996, 4.578, 7.757], [4.389, 8.449, 6.669], [5.712, 3.369, 7.969], [10.058, 2.892, 18.512], [4.511, -0.608, 24.15], [2.081, 2.855, 19.003], [5.983, -0.607, 22.765], [3.504, 9.793, 20.398], [3.218, 8.15, 24.522], [8.503, 6.392, 22.571], [6.902, 6.788, 13.085], [7.578, 8.167, 20.94], [6.525, 0.425, 15.497], [8.506, 2.892, 22.572], [2.08, 1.156, 20.942], [4.511, 2.893, 24.153], [7.095, 4.646, 23.057], [4.659, 4.86, 20.594], [0.88, 4.636, 19.263], [5.978, 6.394, 22.763], [0.412, 1.142, 24.573], [0.411, 8.144, 24.576], [5.973, 1.208, 18.946], [9.814, 4.588, 20.549], [8.677, 2.869, 20.442], [7.267, 1.18, 20.832], [2.08, 4.653, 20.931], [3.257, -0.606, 22.564], [5.659, 8.142, 24.578], [2.121, 8.08, 20.92], [9.763, 2.892, 24.153], [2.172, 7.822, 17.072], [1.844, 4.647, 23.051], [9.843, 1.141, 20.47], [3.97, -0.117, 15.662], [0.52, 4.789, 17.076], [1.848, 1.145, 23.05], [0.727, 6.396, 22.76], [4.626, 8.111, 20.44], [7.098, 1.143, 23.058], [7.454, 3.043, 18.828], [5.954, 1.506, 16.974], [4.577, 8.974, 16.931], [0.549, 8.472, 18.332], [5.983, 2.894, 22.766], [7.172, 4.36, 20.924], [1.847, 8.145, 23.048], [0.732, -0.606, 22.759], [0.409, 4.644, 24.576], [5.656, 4.644, 24.579], [10.719, 6.572, 19.115], [3.529, 2.919, 20.471], [9.761, 6.394, 24.153], [8.509, -0.613, 22.572], [4.974, 2.996, 19.035], [2.683, 5.673, 18.715], [5.096, 1.357, 13.906], [8.457, -0.57, 20.503], [3.255, 2.895, 22.569], [9.766, -0.609, 24.152], [8.469, 4.646, 24.526], [8.472, 1.145, 24.528], [0.941, 1.173, 19.259], [3.215, 4.649, 24.522], [4.713, -0.445, 18.618], [4.554, 1.104, 20.554], [7.096, 8.143, 23.056], [3.251, 6.403, 22.567], [0.73, 2.896, 22.76], [3.219, 1.146, 24.521], [4.508, 6.395, 24.151], [5.659, 1.143, 24.579], [3.481, 6.573, 20.55], [6.617, 9.483, 13.859], [8.469, 8.143, 24.529], [9.008, 6.68, 20.387], [9.501, 3.749, 16.849], [9.362, 8.513, 17.213], [3.099, 6.189, 16.956], [4.713, 7.629, 15.056], [9.351, 0.469, 13.272], [5.968, 2.877, 13.286], [5.451, 8.132, 13.438], [9.918, 8.688, 20.02], [9.318, 2.124, 13.94], [1.978, -0.59, 18.976], [10.182, 2.706, 15.445], [3.232, 1.03, 14.489], [6.396, 9.264, 16.541], [6.245, 4.652, 19.236], [8.464, 0.385, 15.987], [10.376, 0.103, 17.85], [7.43, 2.429, 14.389], [0.449, 6.514, 12.896], [0.639, 8.785, 14.601], [4.619, 6.998, 17.648], [2.7, 5.534, 13.919], [7.848, -0.091, 18.57], [9.842, 7.917, 13.756]]}, "run_times": ["melt and quench of 2 cells with the learned potential PET-MAD, 64 runs (167 atoms): 2,304 to 5,700 s each on 4 vCPUs (AMD EPYC, Intel Xeon).", "r²SCAN relaxation, 128 runs (167 atoms): 124 to 1,288 s each on 16 vCPUs (AMD EPYC, Intel Xeon).", "HSE06 single point, 3 runs (167 atoms): 437 to 602 s each on 16 vCPUs (AMD EPYC)."]}